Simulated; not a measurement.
{"series": "The Σ11 (441)/(-2-25)[1-10] asymmetric tilt boundary in rock salt crystals", "what_changes": "the crystal", "about": "These values are gathered from the members' own records, and the series may have further members that aren't given here. A pair of members is compared in the methods that have both. The methods disagree on it if two put it in opposite orders, each by more than any stated margin, and it's otherwise too close to tell if one is within that margin. Signs are counted likewise. A percentage is null where the mean size is within the margin. Agreement between methods doesn't show that they're right.", "quantities": [{"quantity": "the boundary's energy, in J/m²", "methods_and_checks": [{"for": ["MgO"], "about": "DFT at 0 K in the DFT code, on the lowest form that a search with potentials found, but for any that was set aside. r²SCAN relaxed it, and HSE06 and PBEsol are single points, scaled to their own bulk volumes. The boundary has the crystal's own composition. The parted faces keep the boundary's repeat, or a small multiple of it, with no larger reconstruction, and may keep part of the boundary. A larger repeat or a further search may find a weaker cut. Too few measurements could be compared to pass or fail our energies of oxides' boundaries. The mean error of r²SCAN was 0.83 J/m² for 2 loosely measured polycrystals, MgO and Al₂O₃ (45% of their size). Two or three ordered boundaries stood for each."}, {"for": ["TiN"], "about": "DFT at 0 K in the DFT code, on the lowest form that a search with potentials found, but for any that was set aside. r²SCAN relaxed it, and PBEsol and RPBE are single points, scaled to their own bulk volumes. The boundary has the crystal's own composition. The parted faces keep the boundary's repeat, or a small multiple of it, with no larger reconstruction, and may keep part of the boundary. A larger repeat or a further search may find a weaker cut. Our energies of conducting compounds' boundaries have no lab check, as we found no usable measurement."}], "members": [{"member": "MgO", "r²SCAN": 2.675, "HSE06": 2.591, "PBEsol": 2.515}, {"member": "TiN", "r²SCAN": 2.513, "PBEsol": 2.693, "RPBE": 2.152}], "agreement": {"margin": 0.02, "all methods": {"on_each_member's_sign": {"agree": 2, "disagree": 0}, "on_each_pair's_order": {"agree": 0, "disagree": 1}}, "PBEsol against r²SCAN": {"on_each_member's_sign": {"agree": 2, "disagree": 0}, "on_each_pair's_order": {"agree": 0, "disagree": 1}, "mean_difference": 0.01, "mean_absolute_difference_as_percent_of_the_mean_size": 6.6, "mean_absolute_difference_in_changes_between_members_as_percent_of_their_mean_size": 209.9}}}, {"quantity": "the work of separation, in J/m²", "methods_and_checks": [{"for": ["MgO"], "about": "DFT at 0 K in the DFT code, on the lowest form that a search with potentials found, but for any that was set aside. r²SCAN relaxed it, and HSE06 and PBEsol are single points, scaled to their own bulk volumes. The boundary has the crystal's own composition. The parted faces keep the boundary's repeat, or a small multiple of it, with no larger reconstruction, and may keep part of the boundary. A larger repeat or a further search may find a weaker cut. Too few measurements could be compared to pass or fail our energies of oxides' boundaries. The mean error of r²SCAN was 0.83 J/m² for 2 loosely measured polycrystals, MgO and Al₂O₃ (45% of their size). Two or three ordered boundaries stood for each."}, {"for": ["TiN"], "about": "DFT at 0 K in the DFT code, on the lowest form that a search with potentials found, but for any that was set aside. r²SCAN relaxed it, and PBEsol and RPBE are single points, scaled to their own bulk volumes. The boundary has the crystal's own composition. The parted faces keep the boundary's repeat, or a small multiple of it, with no larger reconstruction, and may keep part of the boundary. A larger repeat or a further search may find a weaker cut. Our energies of conducting compounds' boundaries have no lab check, as we found no usable measurement."}], "members": [{"member": "MgO", "r²SCAN": 2.15, "HSE06": 1.96, "PBEsol": 2.01}, {"member": "TiN", "r²SCAN": 3.15, "PBEsol": 3.26, "RPBE": 2.37}], "agreement": {"margin": 0.04, "all methods": {"on_each_member's_sign": {"agree": 2, "disagree": 0}, "on_each_pair's_order": {"agree": 1, "disagree": 0}}, "PBEsol against r²SCAN": {"on_each_member's_sign": {"agree": 2, "disagree": 0}, "on_each_pair's_order": {"agree": 1, "disagree": 0}, "mean_difference": -0.015, "mean_absolute_difference_as_percent_of_the_mean_size": 4.7, "mean_absolute_difference_in_changes_between_members_as_percent_of_their_mean_size": 25.0}}}, {"quantity": "the excess volume, in Å³/Å²", "methods_and_checks": [{"for": ["MgO"], "about": "DFT at 0 K in the DFT code, on the lowest form that a search with potentials found, but for any that was set aside. r²SCAN relaxed it, and HSE06 and PBEsol are single points, scaled to their own bulk volumes. The boundary has the crystal's own composition. The parted faces keep the boundary's repeat, or a small multiple of it, with no larger reconstruction, and may keep part of the boundary. A larger repeat or a further search may find a weaker cut. Too few measurements could be compared to pass or fail our energies of oxides' boundaries. The mean error of r²SCAN was 0.83 J/m² for 2 loosely measured polycrystals, MgO and Al₂O₃ (45% of their size). Two or three ordered boundaries stood for each."}, {"for": ["TiN"], "about": "DFT at 0 K in the DFT code, on the lowest form that a search with potentials found, but for any that was set aside. r²SCAN relaxed it, and PBEsol and RPBE are single points, scaled to their own bulk volumes. The boundary has the crystal's own composition. The parted faces keep the boundary's repeat, or a small multiple of it, with no larger reconstruction, and may keep part of the boundary. A larger repeat or a further search may find a weaker cut. Our energies of conducting compounds' boundaries have no lab check, as we found no usable measurement."}], "members": [{"member": "MgO", "r²SCAN": 0.95}, {"member": "TiN", "r²SCAN": 0.57}]}]}